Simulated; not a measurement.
{"series": "cyclo[C(CH(CH3)2)CHCH2C(CH3)CHCH]* → cymene* + H* (cymene is p-cymene, C10H14), on the clean faces of conductors", "what_changes": "the face", "about": "These values are gathered from the members' own records, and the series may have further members that aren't given here. A pair of members is compared in the methods that have both. The methods disagree on it if two put it in opposite orders, each by more than any stated margin, and it's otherwise too close to tell if one is within that margin. Signs are counted likewise. A percentage is null where the mean size is within the margin. Agreement between methods doesn't show that they're right.", "quantities": [{"quantity": "the reaction's energy, in eV", "methods_and_checks": ["Plane-wave PAW DFT. rev-vdW-DF2 made the structures and vibrations, from starts that learned potentials proposed, and r²SCAN+rVV10, optB88-vdW and RPBE are single points on those structures. optB88-vdW is close kin to rev-vdW-DF2, so their agreement shows little, and RPBE has no dispersion, so it binds large fragments too weakly. A star marks what is adsorbed. Each fragment is alone in its cell on a clean face, where a film that grows is crowded and rough. Energies are electronic, with no zero-point energy unless they say so. Against 9 binding energies of H, O and small molecules on Ru, Rh and Ir, derived from measurements, the mean absolute error was 0.33 eV (29% of the mean size) in rev-vdW-DF2, 0.49 (43%) in r²SCAN+rVV10, 0.33 (29%) in optB88-vdW and 0.29 (25%) in RPBE. In rev-vdW-DF2, all of them were too strong. RPBE's error is mostly that of NH₃ and two alkanes, which it binds too weakly or not at all. In rev-vdW-DF2, 7 differences between them of over 0.2 eV (0.61 on average) were 25% off, and 100% had the right sign. So rev-vdW-DF2 missed our pass mark (0.2 eV and 25%, with differences under 50% off and 85% right in sign). Trends between faces are barely tested. No measured case had a halogen, a precursor or a large ligand, or was on Mo or a compound."], "members": [{"member": "Ru(0001)", "rev-vdW-DF2": -0.7, "r²SCAN+rVV10": -0.78, "optB88-vdW": -0.61, "RPBE": -0.63}, {"member": "Ru(10-11)", "rev-vdW-DF2": -0.78, "r²SCAN+rVV10": -0.88, "optB88-vdW": -0.69, "RPBE": -0.75}, {"member": "Ru(10-15)", "rev-vdW-DF2": -0.49, "r²SCAN+rVV10": -0.57, "optB88-vdW": -0.44, "RPBE": -0.36}], "agreement": {"margin": 0.05, "all methods but RPBE": {"on_each_member's_sign": {"agree": 3, "disagree": 0}, "on_each_pair's_order": {"agree": 3, "disagree": 0}}, "all methods": {"on_each_member's_sign": {"agree": 3, "disagree": 0}, "on_each_pair's_order": {"agree": 3, "disagree": 0}}, "r²SCAN+rVV10 against rev-vdW-DF2": {"on_each_member's_sign": {"agree": 3, "disagree": 0}, "on_each_pair's_order": {"agree": 3, "disagree": 0}, "mean_difference": -0.0867, "mean_absolute_difference_as_percent_of_the_mean_size": 13.2, "mean_absolute_difference_in_changes_between_members_as_percent_of_their_mean_size": 6.9}, "optB88-vdW against rev-vdW-DF2": {"on_each_member's_sign": {"agree": 3, "disagree": 0}, "on_each_pair's_order": {"agree": 3, "disagree": 0}, "mean_difference": 0.0767, "mean_absolute_difference_as_percent_of_the_mean_size": 11.7, "mean_absolute_difference_in_changes_between_members_as_percent_of_their_mean_size": 13.8}, "RPBE against rev-vdW-DF2": {"on_each_member's_sign": {"agree": 3, "disagree": 0}, "on_each_pair's_order": {"agree": 3, "disagree": 0}, "mean_difference": 0.0767, "mean_absolute_difference_as_percent_of_the_mean_size": 11.7, "mean_absolute_difference_in_changes_between_members_as_percent_of_their_mean_size": 34.5}}}, {"quantity": "the barrier, as the rise from the reactants to the highest of them, the top and the products, in eV", "methods_and_checks": ["Plane-wave PAW DFT. rev-vdW-DF2 made the structures and vibrations, from starts that learned potentials proposed, and r²SCAN+rVV10, optB88-vdW and RPBE are single points on those structures. optB88-vdW is close kin to rev-vdW-DF2, so their agreement shows little, and RPBE has no dispersion, so it binds large fragments too weakly. A star marks what is adsorbed. Each fragment is alone in its cell on a clean face, where a film that grows is crowded and rough. Energies are electronic, with no zero-point energy unless they say so. Against 15 barriers of small molecules on Ru, Rh, Ir and NiAl, derived from measurements (three are those of functionals that match molecular beams, one of them RPBE), the mean absolute error was 0.41 eV (46% of the mean size) in rev-vdW-DF2, 0.50 (55%) in r²SCAN+rVV10, 0.35 (39%) in optB88-vdW and 0.16 (18%) in RPBE. On average rev-vdW-DF2 put the 7 from the gas 0.56 eV (77%) too low, the 5 splittings on the surface 0.29 eV (31%) too low and the 3 recombinations 0.28 eV (22%) too high. In rev-vdW-DF2, 29 differences between them of over 0.2 eV (0.87 on average) were 58% off, and 86% had the right sign. So rev-vdW-DF2 missed our pass mark (0.2 eV and 25%, with differences under 50% off and 85% right in sign). RPBE met it. Trends between faces are barely tested. No measured case had a halogen, a precursor or a large ligand, or was on Mo or a silicide."], "members": [{"member": "Ru(0001)", "rev-vdW-DF2": 0.42, "r²SCAN+rVV10": 0.46, "optB88-vdW": 0.48, "RPBE": 0.47}, {"member": "Ru(10-11)", "note": "The saddle's mode hardly changes the reacting C–H distance, so it's mainly another motion, such as a turn, a slide or an approach to the slab.", "rev-vdW-DF2": 0.39, "r²SCAN+rVV10": 0.39, "optB88-vdW": 0.4, "RPBE": 0.33}, {"member": "Ru(10-15)", "rev-vdW-DF2": 0.49, "r²SCAN+rVV10": 0.55, "optB88-vdW": 0.53, "RPBE": 0.43}], "agreement": {"margin": 0.05, "all methods but RPBE": {"on_each_member's_sign": {"agree": 3, "disagree": 0}, "on_each_pair's_order": {"agree": 1, "disagree": 0, "too_close_to_tell": 2}}, "all methods": {"on_each_member's_sign": {"agree": 3, "disagree": 0}, "on_each_pair's_order": {"agree": 1, "disagree": 0, "too_close_to_tell": 2}}, "r²SCAN+rVV10 against rev-vdW-DF2": {"on_each_member's_sign": {"agree": 3, "disagree": 0}, "on_each_pair's_order": {"agree": 2, "disagree": 0, "too_close_to_tell": 1}, "mean_difference": 0.0333, "mean_absolute_difference_as_percent_of_the_mean_size": 7.7, "mean_absolute_difference_in_changes_between_members_as_percent_of_their_mean_size": 60.0}, "optB88-vdW against rev-vdW-DF2": {"on_each_member's_sign": {"agree": 3, "disagree": 0}, "on_each_pair's_order": {"agree": 1, "disagree": 0, "too_close_to_tell": 2}, "mean_difference": 0.0367, "mean_absolute_difference_as_percent_of_the_mean_size": 8.5, "mean_absolute_difference_in_changes_between_members_as_percent_of_their_mean_size": 50.0}, "RPBE against rev-vdW-DF2": {"on_each_member's_sign": {"agree": 3, "disagree": 0}, "on_each_pair's_order": {"agree": 1, "disagree": 0, "too_close_to_tell": 2}, "mean_difference": -0.0233, "mean_absolute_difference_as_percent_of_the_mean_size": 13.1, "mean_absolute_difference_in_changes_between_members_as_percent_of_their_mean_size": 110.0}}}]}